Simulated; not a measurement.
{"formula": "C5H9N3O2", "space_group": "P2_1/c", "property": "electric field gradients and quadrupole couplings", "method": {"name": "r²SCAN+rVV10", "program": "dft", "known_error": "In our tests on 74 crystals, 83 quadrupole couplings of various elements lay typically 10% from the measured ones, and within 25% four times in five, though small ones can be far off."}, "notes": ["The gradients are for atoms at rest. Vzz is the tensor's principal value of largest size. A coupling is the size of eQVzz/h, for the isotope's tabulated quadrupole moment Q (Stone, IAEA, INDC(NDS)-0833, 2021). A site's number counts its element's sites in the structure's order.", "Our tests had no ²H, and no ¹⁴N in a molecule. Where water or a CH₃, NH₃ or NH₄ group turns, a measured coupling is an average, and can be far smaller.", "The remaining notes are on the crystal's structure and ground state.", "In a crystal of molecules, the gap in r²SCAN+rVV10 was typically 35 to 45% narrower than by G₀W₀ in our tests."], "caution": "The crystal's structure or ground state is in some doubt; see the notes after the results.", "values": {"sites": {"C1": {"Vzz_1e21_V_per_m2": 1.97, "asymmetry": 0.78}, "C2": {"Vzz_1e21_V_per_m2": 3.7, "asymmetry": 0.09}, "C3": {"Vzz_1e21_V_per_m2": 3.59, "asymmetry": 0.02}, "C4": {"Vzz_1e21_V_per_m2": 2.01, "asymmetry": 0.75}, "C5": {"Vzz_1e21_V_per_m2": 3.63, "asymmetry": 0.08}, "H1": {"Vzz_1e21_V_per_m2": 2.76, "asymmetry": 0.06, "isotope": "2H", "quadrupole_coupling_size_MHz": 0.191, "highest_NQR_line_MHz": 0.146}, "H2": {"Vzz_1e21_V_per_m2": 2.78, "asymmetry": 0.06, "isotope": "2H", "quadrupole_coupling_size_MHz": 0.192, "highest_NQR_line_MHz": 0.147}, "H3": {"Vzz_1e21_V_per_m2": 2.8, "asymmetry": 0.07, "isotope": "2H", "quadrupole_coupling_size_MHz": 0.193, "highest_NQR_line_MHz": 0.148}, "H4": {"Vzz_1e21_V_per_m2": 2.68, "asymmetry": 0.08, "isotope": "2H", "quadrupole_coupling_size_MHz": 0.185, "highest_NQR_line_MHz": 0.142}, "H5": {"Vzz_1e21_V_per_m2": 2.7, "asymmetry": 0.06, "isotope": "2H", "quadrupole_coupling_size_MHz": 0.187, "highest_NQR_line_MHz": 0.143}, "H6": {"Vzz_1e21_V_per_m2": 2.71, "asymmetry": 0.07, "isotope": "2H", "quadrupole_coupling_size_MHz": 0.187, "highest_NQR_line_MHz": 0.144}, "H7": {"Vzz_1e21_V_per_m2": 2.68, "asymmetry": 0.05, "isotope": "2H", "quadrupole_coupling_size_MHz": 0.185, "highest_NQR_line_MHz": 0.141}, "H8": {"Vzz_1e21_V_per_m2": 2.78, "asymmetry": 0.08, "isotope": "2H", "quadrupole_coupling_size_MHz": 0.192, "highest_NQR_line_MHz": 0.148}, "H9": {"Vzz_1e21_V_per_m2": 2.81, "asymmetry": 0.07, "isotope": "2H", "quadrupole_coupling_size_MHz": 0.194, "highest_NQR_line_MHz": 0.149}, "O1": {"Vzz_1e21_V_per_m2": -12.5, "asymmetry": 0.62, "isotope": "17O", "quadrupole_coupling_size_MHz": 7.75, "highest_NQR_line_MHz": 2.18}, "O2": {"Vzz_1e21_V_per_m2": -12.3, "asymmetry": 0.66, "isotope": "17O", "quadrupole_coupling_size_MHz": 7.61, "highest_NQR_line_MHz": 2.13}, "N1": {"Vzz_1e21_V_per_m2": -11.9, "asymmetry": 0.51, "Vzz_axis": "at 74° to its shortest bond (to C)", "isotope": "14N", "quadrupole_coupling_size_MHz": 5.89, "highest_NQR_line_MHz": 5.17}, "N2": {"Vzz_1e21_V_per_m2": -7.67, "asymmetry": 0.07, "Vzz_axis": "at 88° to its shortest bond (to C)", "isotope": "14N", "quadrupole_coupling_size_MHz": 3.79, "highest_NQR_line_MHz": 2.91}, "N3": {"Vzz_1e21_V_per_m2": -11.8, "asymmetry": 0.53, "Vzz_axis": "at 73° to its shortest bond (to C)", "isotope": "14N", "quadrupole_coupling_size_MHz": 5.85, "highest_NQR_line_MHz": 5.17}}}, "structure": {"cell": {"a": 7.269, "b": 7.69, "c": 11.648, "beta": 93.97}, "sites": [["C", "4e", 0.156, 0.0903, 0.4326], ["C", "4e", 0.2198, 0.7055, 0.8564], ["C", "4e", 0.2221, 0.1394, 0.0419], ["C", "4e", 0.3329, 0.5903, 0.0489], ["C", "4e", 0.3264, 0.0834, 0.7258], ["H", "4e", 0.0762, 0.7236, 0.8261], ["H", "4e", 0.128, 0.0846, 0.9746], ["H", "4e", 0.2745, 0.6757, 0.3962], ["H", "4e", 0.191, 0.0515, 0.7553], ["H", "4e", 0.1858, 0.0903, 0.1252], ["H", "4e", 0.2985, 0.673, 0.7828], ["H", "4e", 0.3639, 0.1038, 0.0263], ["H", "4e", 0.3666, 0.2137, 0.7535], ["H", "4e", 0.43, 0.5072, 0.2617], ["O", "4e", 0.0647, 0.1473, 0.349], ["O", "4e", 0.411, 0.7207, 0.0873], ["N", "4e", 0.1976, 0.1734, 0.536], ["N", "4e", 0.2359, 0.572, 0.9434], ["N", "4e", 0.3254, 0.0693, 0.6017]], "relaxed_in": "r²SCAN+rVV10", "starting_structure": "a measured one from the Crystallography Open Database"}, "ground_state": {"method": "r²SCAN+rVV10", "program": "dft", "energy_above_hull_meV_per_atom": 194, "magnetic_order": "none"}, "notes_on_the_results": {"notes": ["By Löwdin's projections, N1's p orbital along the axis of Vzz holds 1.63 electrons, and the two across it 1.10 each on average; N2's p orbital along the axis of Vzz holds 1.56 electrons, and the two across it 1.19 each on average; N3's p orbital along the axis of Vzz holds 1.63 electrons, and the two across it 1.10 each on average. These counts move charge from anions to cations, so they compare only between sites with like neighbours, and to about 0.03 electron. In our tests such counts followed large changes of a gradient, but not always those of about 10%.", "The remaining notes are on the crystal's structure and ground state.", "Its volume ends 9% smaller than in the measured structure from which it began. The calculation leaves out thermal and zero-point expansion.", "Learned potentials relaxed some other structures of this formula and put them higher, and DFT didn't calculate them, so one may still be lower."]}, "run_times": {"this_property": ["r²SCAN+rVV10 single point with electric field gradients (76 atoms, 60 k-points): 23 s on 16 vCPUs (Intel Xeon).", "r²SCAN+rVV10 single point (76 atoms, 60 k-points): 49 s on 16 vCPUs (Intel Xeon).", "Together these used 19 vCPU-minutes."]}}